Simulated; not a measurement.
{"formula": "Sn(SO3)2", "space_group": "P2_1/c", "property": "refractive index and optical absorption", "method": {"name": "r²SCAN by independent particles, moved to HSE06's gap, without excitons, local fields, phonons or spin–orbit coupling", "program": "dft", "known_error": "In our tests on 54 crystals with direct gaps over 1.2 eV, it missed the refractive index measured below the gap by 3% on average, while Abbe numbers were about a quarter too high, and absorption near the edge was often only half the measured."}, "notes": ["Local fields, which are strong in a molecule or a molecular ion, would lower the index most along its bonds, and can halve the birefringence.", "Coordinates of k are in the reciprocal axes of the conventional cell.", "The remaining notes are on the crystal's structure and ground state.", "The gap in r²SCAN is typically 20 to 30% too narrow, by our tests."], "values": {"refractive_index_at_long_wavelengths": 1.75, "electronic_permittivity": 3.05, "refractive_index_at_589_nm": 1.77, "refractive_index_at_589_nm_by_polarisation": {"along c": 1.71, "along b": 1.79, "perpendicular to the bc plane": 1.82}, "birefringence_at_long_wavelengths": 0.102, "birefringence_at_589_nm": 0.106, "abbe_number": 39, "onset_of_direct_absorption_at_1_per_μm_eV": 4.85, "onset_above_band_gap_eV": 0.47, "onset_of_direct_absorption_at_10_per_μm_eV": 5.26, "direct_absorption_at_589_nm_per_μm": 0, "efficiency_of_an_ideal_solar_cell_0.5_μm_thick_by_direct_absorption_percent": 0.0}, "structure": {"cell": {"a": 4.734, "b": 8.421, "c": 7.083, "beta": 114}, "sites": [["Sn", "2a", 0, 0, 0], ["S", "4e", 0.3432, 0.1589, 0.7092], ["O", "4e", 0.0859, 0.0769, 0.7522], ["O", "4e", 0.2746, 0.1619, 0.2107], ["O", "4e", 0.3693, 0.6511, 0.581]], "relaxed_in": "r²SCAN", "starting_structure": "a guess, made by putting other elements into another crystal's structure, and relaxing or resizing it with learned potentials"}, "ground_state": {"method": "r²SCAN", "program": "dft", "energy_above_hull_meV_per_atom": 53, "magnetic_order": "none"}, "notes_on_the_results": {"notes": ["Every transition is moved up by 1.00 eV, which makes the least direct gap 4.66 eV, as in HSE06. The band gap in HSE06 is 4.38 eV, and without phonons nothing is absorbed between the two.", "The transition across r²SCAN's least direct gap, at a point near k = (0.15, 0, −0.29), is weak: its Kane energy 2|p|²/m is 0.02 eV, as a mean over polarisations. No transition at that point up to 3.0 eV higher has a mean Kane energy of 1 eV.", "Some polarisation reaches 1 per μm at 4.83 eV, and at 5.00 eV all of them do, a spread of 0.17 eV. The first polarisation lies at 21° from c and the last along b, 90° apart.", "Up to 12 eV, the mean ε₂, smoothed, has peaks of 1.3 at 5.9 eV, 3.7 at 8.0 eV and 3.1 at 11.0 eV.", "The onsets share the error of HSE06's gap. In our tests on crystals other than halides to which it gave 4 to 6 eV, HSE06 missed 14 measured band gaps by 0.4 eV on average, nearly always too narrow, and 28 edges of absorption by as much, either way."]}, "run_times": {"this_property": ["HSE06 single point with band energies (18 atoms, 24 k-points, bands at 6 k-points): 24 s on 16 vCPUs (AMD EPYC).", "r²SCAN single point with independent-particle optics, 2 runs (18 atoms, 60 k-points): 19 s (1 k-point for the optics, 32 empty bands) and 6.6 min (56 empty bands) on 4 vCPUs (AMD EPYC).", "Together these used 34 vCPU-minutes."]}}